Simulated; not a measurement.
{"formula": "Cd5SeS4", "space_group": "R3m", "property": "refractive index and optical absorption", "method": {"name": "r²SCAN+rVV10 by independent particles, moved to HSE06's gap, without excitons, local fields, phonons or spin–orbit coupling", "program": "dft", "known_error": "In our tests on 54 crystals with direct gaps over 1.2 eV, it missed the refractive index measured below the gap by 3% on average, while Abbe numbers were about a quarter too high, and absorption near the edge was often only half the measured."}, "notes": ["The onsets share the error of HSE06's gap. In our tests on 150 semiconductors to which it gave 1 to 4 eV, HSE06 missed the measured gap by 0.3 eV on average, and was up to about 1 eV too narrow in ionic ones.", "The remaining notes are on the crystal's structure and ground state.", "The gap in r²SCAN+rVV10 is typically 20 to 30% too narrow, by our tests."], "caution": "Some of these results are doubtful; see the notes after them.", "structure": {"cell": {"a": 4.171, "c": 51.133}, "sites": [["Cd", "3a", 0, 0, 0], ["Cd", "3a", 0, 0, 0.1965], ["Cd", "3a", 0, 0, 0.3987], ["Cd", "3a", 0, 0, 0.5955], ["Cd", "3a", 0, 0, 0.7976], ["Se", "3a", 0, 0, 0.6471], ["S", "3a", 0, 0, 0.0494], ["S", "3a", 0, 0, 0.2461], ["S", "3a", 0, 0, 0.4483], ["S", "3a", 0, 0, 0.8472]], "relaxed_in": "r²SCAN+rVV10", "starting_structure": "a calculated one from the Alexandria database"}, "values": {"refractive_index_at_long_wavelengths": 2.34, "electronic_permittivity": 5.49, "refractive_index_at_589_nm": 2.57, "refractive_index_at_589_nm_by_polarisation": {"across c": 2.54, "along c": 2.62}, "birefringence_at_long_wavelengths": 0.0, "birefringence_at_589_nm": 0.079, "abbe_number": null, "onset_of_direct_absorption_at_1_per_μm_eV": 1.8, "onset_above_band_gap_eV": 0.09, "onset_of_direct_absorption_at_10_per_μm_eV": 3.26, "direct_absorption_at_589_nm_per_μm": 2.7, "efficiency_of_an_ideal_solar_cell_0.5_μm_thick_by_direct_absorption_percent": 24.8}, "ground_state": {"method": "r²SCAN+rVV10", "program": "dft", "energy_above_hull_meV_per_atom": 7, "magnetic_order": "none"}, "notes_on_the_results": {"notes": ["Every transition is moved up by 0.56 eV, which makes the least direct gap 1.71 eV, as in HSE06. That is also its band gap.", "The transition across r²SCAN+rVV10's least direct gap, at Γ, is allowed: its Kane energy 2|p|²/m is 2.8 eV, as a mean over polarisations (4.1 across c and 0.00 along c). That is summed over the 2 transitions within about 0.03 eV of the lowest.", "Some polarisation reaches 1 per μm at 1.76 eV, and at 1.99 eV all of them do, a spread of 0.23 eV. By axis, it is first reached at 1.76 eV across c and 1.99 eV along c.", "Up to 9 eV, the mean ε₂, smoothed, has peaks of 9.4 at 6.5 eV and 7.7 at 8.5 eV.", "Light of 589 nm lies above the direct gap, so the index there is the real part of a complex one, which we haven't tested and which can change fast with the wavelength. The mean index rises by 0.0260 from 656 to 486 nm, for an Abbe number of 60.4, which doesn't count, since the crystal absorbs at or near those wavelengths.", "Sunlight (AM1.5G) offers 22.1 mA/cm² above the band gap of 1.71 eV, of which a film 500 nm thick on a mirror, with no reflection at its front, absorbs 19.1. With only the radiative loss of a perfect absorber with that gap, a film's efficiency would be 24.8%.", "Spin–orbit coupling, which is left out, narrows the least direct gap by 0.12 eV, and may move the onsets by as much."]}, "run_times": {"this_property": ["HSE06 single point (10 atoms, 100 k-points): 1.9 min on 16 vCPUs (AMD EPYC).", "r²SCAN+rVV10 single point with independent-particle optics, 2 runs (10 atoms, 100 k-points): 35 s (1 k-point for the optics, 16 empty bands) and 5.2 min (47 empty bands) on 4 vCPUs (Intel Xeon).", "Together these used 54 vCPU-minutes."]}}